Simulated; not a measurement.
{"formula": "Na4OI2", "space_group": "I4/mmm", "property": "Bader charges", "method": {"name": "r²SCAN, with Bader's analysis of the density", "program": "our DFT code", "known_error": "In our tests on over 100 crystals, our DFT code's and VASP's mean charges of an element differed by 0.01 e in the median, and by about 0.3 e at most, in perchlorates, where our DFT code's match a calculation with all the electrons."}, "notes": ["A Bader charge is not an oxidation state: in a salt it's usually smaller, and in an alloy it also counts how the atoms share the space.", "Our own script averages the atoms' charges, and gives any maximum of the density on a bond between two like atoms of a non-metal or metalloid to those atoms.", "The values leave out spin–orbit coupling.", "The remaining notes are on the crystal's structure and ground state.", "The gap in r²SCAN is typically 20 to 30% too narrow, by our tests."], "structure": {"cell": {"a": 4.642, "c": 15.936}, "sites": [["Na", "4c", 0, 0.5, 0], ["Na", "4e", 0, 0, 0.142], ["O", "2a", 0, 0, 0], ["I", "4e", 0, 0, 0.348]], "relaxed_in": "r²SCAN", "starting_structure": "a measured one from the Crystallography Open Database"}, "values": {"mean_charges_e": {"Na": 0.85, "O": -1.62, "I": -0.89}, "mean_basin_volumes_Å3": {"Na": 9.7, "O": 22.3, "I": 55.2}}, "ground_state": {"method": "r²SCAN", "program": "our DFT code", "energy_above_hull_meV_per_atom": 0, "magnetic_order": "none"}, "run_times": {"this_property": ["Our DFT code, r²SCAN single point with Bader charges (7 atoms, 243 k-points): 6 s on 4 vCPUs (AMD EPYC)."]}}